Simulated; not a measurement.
{"formula": "Nd3MnAlS7", "space_group": "P6_3", "property": "surface energy and band edges", "of": {"face": "(1 0 -1 1)", "terminations": ["S, with S at 0.13 Å and Nd at 0.36 Å beneath it as cut", "S, with S at 0.73 Å and Nd at 0.89 Å beneath it as cut"]}, "method": {"name": "r²SCAN on a slab", "program": "our DFT code", "known_error": "We haven't tested such a face's values against measurement."}, "notes": ["The slab was started in the crystal's magnetic order, and no other was tried at the face.", "The moments are sizes, for each element's outermost atoms, however deep those lie. Each is within a sphere whose radius is about 0.4 of its atom's shortest bond, so a change in that bond at the face changes the value by that alone.", "The cut parts a slightly buckled plane of atoms, and a face that ends in the whole plane can have very different values.", "The cut breaks 10.3 Nd–S (2.84 to 3.04 Å), 2.8 Mn–S (2.53 to 2.63 Å) and 0.9 Al–S (2.22 Å) bonds per nm², besides 2.8 Nd–S (3.68 Å) and 0.9 Mn–Mn (3.07 Å) contacts, for the two new faces together.", "The slab's two sides differ, so its energy and stress are their means, and any pair of numbers is in the order of the terminations.", "The slab's atoms weren't shaken in DFT, so any distortion that orders the orbitals at the face may have been missed. In our tests with a U on six faces whose ions have a choice of orbitals, shaking lowered two surface energies, by 12 and 23%.", "The slab is bare and stoichiometric. A learned potential (PET-OMat) chose its cut and starting positions, from which r²SCAN relaxed it, with its middle held. A reconstruction may have been missed.", "The remaining notes are on the crystal's structure and ground state.", "Nd is calculated as trivalent, with its 4f electrons held in the core, so their moment and levels are left out. Its PAW file is pslibrary's, regenerated with an added f projector that was set by agreement with VASP.", "r²SCAN can choose the wrong magnetic order, or give one to a crystal that really has none."], "caution": "Some of these results are doubtful; see the notes after them.", "values": {"mean_surface_energy_J_per_m2": 0.83, "ionisation_energy_eV": null, "electron_affinity_eV": null, "mean_tensile_surface_stress_averaged_over_directions_N_per_m": 0.0, "outer_atoms_move_out_from_slab_middle_A": [{"S": 0.13}, {"S": -0.14}], "moment_within_spheres_of_topmost_atoms_μB": [{"Mn": 3.94}, {"Mn": 4.1}], "their_moment_within_spheres_in_the_crystal_μB": [{"Mn": 4.22}, {"Mn": 4.22}]}, "structure": {"cell": {"a": 10.009, "c": 6.146}, "sites": [["Nd", "6c", 0.1466, 0.3774, 0], ["Mn", "2a", 0, 0, 0.3016], ["Al", "2b", "1/3", "2/3", 0.4213], ["S", "2b", "1/3", "2/3", 0.783], ["S", "6c", 0.0951, 0.2373, 0.565], ["S", "6c", 0.0981, 0.5776, 0.2735]], "relaxed_in": "r²SCAN", "starting_structure": "a calculated one from the Materials Project", "slab": {"atoms": 96, "thickness_A": 20.1, "surface_cell": {"a": 10.01, "b": 11.75, "gamma": 64.8}}}, "ground_state": {"method": "r²SCAN", "program": "our DFT code", "energy_above_hull_meV_per_atom": 0, "magnetic_order_without_4f_moments": "antiferromagnetic"}, "notes_on_the_results": {"notes": ["Once relaxed, the slab seems to have an electric field inside, which tilts its levels from one face to the other. So its levels are unreliable, and aren't given as values.", "Another cut of this face, which the learned potential puts about as low or lower, wasn't calculated to the end or failed a check.", "The remaining notes are on the crystal's structure and ground state.", "Without a U, the gap in r²SCAN of a compound with moments on an open d shell can be several times too narrow."]}, "run_times": {"this_property": ["The learned potential PET-OMat, first guess at the structure, which DFT may not use (24 atoms): 12 s on 4 vCPUs (AMD EPYC).", "The learned potential PET-OMat, screening and relaxations of candidate slabs, 6 runs: from 72 s (at most 96 atoms, 1 face) to 6.6 min (at most 96 atoms, 13 faces) on 16 vCPUs (AMD EPYC), summing to 16 min.", "Our DFT code, r²SCAN single point, 21 runs (spin-polarised): from 23 s (24 atoms, 28 k-points) to 24 min (96 atoms, 30 k-points, cell with vacuum) on 16 vCPUs (AMD EPYC), summing to 81 min.", "Our DFT code, r²SCAN single point, 3 runs (24 atoms, spin-polarised): from 22 s (16 k-points) to 47 s (24 k-points) on 4 vCPUs (AMD EPYC), summing to 1.7 min.", "Our DFT code, r²SCAN relaxation in a fixed cell, 6 runs (spin-polarised, cell with vacuum): from 53 s (48 atoms, 6 k-points, 6 steps) to 4.4 min (96 atoms, 6 k-points, 7 steps) on 16 vCPUs (AMD EPYC), summing to 15 min.", "Our DFT code, r²SCAN single point with band energies, 3 runs (spin-polarised, cell with vacuum): from 2.9 min (72 atoms, 8 k-points, bands at 17 k-points) to 6.6 min (96 atoms, 8 k-points, bands at 17 k-points) on 16 vCPUs (AMD EPYC), summing to 16 min.", "Our DFT code, r²SCAN single point with band energies (24 atoms, 16 k-points, bands at 1 k-point, spin-polarised): 21 s on 4 vCPUs (AMD EPYC).", "Our DFT code, HSE06 single point with band energies (24 atoms, 16 k-points, bands at 2 k-points, spin-polarised): 7.1 min on 16 vCPUs (AMD EPYC).", "Our DFT code, HSE06 single point (48 atoms, 4 k-points, spin-polarised, cell with vacuum): 47 min on 16 vCPUs (AMD EPYC).", "Our DFT code, HSE06 single point (72 atoms, 2 k-points, spin-polarised, cell with vacuum): 38 min on 32 vCPUs (AMD EPYC).", "Our DFT code, HSE06 single point, unfinished (72 atoms, 4 k-points, spin-polarised, cell with vacuum): 5.0 h on 32 vCPUs (AMD EPYC).", "Together these used 229 vCPU-hours.", "These runs were for 6 cuts of its faces together."]}}